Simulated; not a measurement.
{"formula": "BaAg2GeSe2S2", "space_group": "C2", "property": "Bader charges", "method": {"name": "r²SCAN+rVV10, with Bader's analysis of the density", "program": "our DFT code", "known_error": "In our tests on over 100 crystals, our DFT code's and VASP's mean charges of an element differed by 0.01 e in the median, and by about 0.3 e at most, in perchlorates, where our DFT code's match a calculation with all the electrons."}, "notes": ["A Bader charge is not an oxidation state: in a salt it's usually smaller, and in an alloy it also counts how the atoms share the space.", "Our own script averages the atoms' charges, and gives any maximum of the density on a bond between two like atoms of a non-metal or metalloid to those atoms.", "The remaining notes are on the crystal's structure and ground state.", "r²SCAN+rVV10 puts Cu's and Ag's filled d levels too high, so such a compound's gap is typically 0.6 to 1.1 eV too narrow, and can close."], "values": {"mean_charges_e": {"Ag": 0.36, "Ba": 1.51, "Ge": 1.24, "Se": -0.8, "S": -0.93}, "mean_basin_volumes_Å3": {"Ag": 22.5, "Ba": 26.5, "Ge": 13.7, "Se": 29.8, "S": 26.6}}, "structure": {"cell": {"a": 10.665, "b": 6.97, "c": 6.965, "beta": 130.15}, "sites": [["Ag", "4c", 0.2494, 0, 0.2636], ["Ba", "2a", 0, 0.5124, 0], ["Ge", "2b", 0, 0.9894, 0.5], ["Se", "4c", 0.1561, 0.1923, 0.8527], ["S", "4c", 0.1586, 0.8083, 0.4717]], "relaxed_in": "r²SCAN+rVV10", "starting_structure": "a calculated one from the Open Quantum Materials Database"}, "ground_state": {"method": "r²SCAN+rVV10", "program": "our DFT code", "energy_above_hull_meV_per_atom": 7, "magnetic_order": "none"}, "run_times": {"this_property": ["Our DFT code, r²SCAN+rVV10 single point with Bader charges (8 atoms, 192 k-points): 34 s on 4 vCPUs (AMD EPYC)."]}}